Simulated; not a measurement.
{"formula": "FrLiZnS2", "space_group": "I-4m2", "property": "spin–orbit splittings at the band edges", "method": {"name": "r²SCAN with spin–orbit coupling", "program": "dft", "known_error": "In our tests on 11 semiconductors with no atom heavier than tellurium, r²SCAN's split-off energies were typically 5% under the measured ones (in Carrier and Wei, arXiv:cond-mat/0403409), while its gaps are usually too narrow, and its spin splittings have had only one test against measurement (Sakano et al., arXiv:1205.3005)."}, "notes": ["The bands, and so the gap, were made self-consistent with spin–orbit coupling, with no atom moved.", "The remaining notes are on the crystal's structure and ground state.", "Nearly all the compounds of Fr from which the hull is built are copies of like elements' compounds, so a missing competing phase is likelier than usual.", "The gap in r²SCAN is typically 20 to 30% too narrow, by our tests."], "values": {"r²SCAN_gap_without_the_coupling_eV": 2.91, "r²SCAN_gap_with_the_coupling_eV": 2.84, "valence_top_at": "Γ", "conduction_bottom_at": "Γ", "valence_split_off_energy_eV": 0.19, "valence_spin_splitting_meV": 2, "valence_spin_splitting_coefficient_α_eV_Å": 0.08, "conduction_spin_splitting_meV": 0, "conduction_spin_splitting_coefficient_α_eV_Å": "under 0.05"}, "structure": {"cell": {"a": 4.074, "c": 14.397}, "sites": [["Fr", "2a", 0, 0, 0], ["Li", "2c", 0, 0.5, 0.25], ["Zn", "2d", 0, 0.5, 0.75], ["S", "4e", 0, 0, 0.3389]], "relaxed_in": "r²SCAN", "starting_structure": "a guess, made by putting other elements into another crystal's structure, with its cell estimated from like compounds, by learned potentials and a fit to DFT's volumes"}, "ground_state": {"method": "r²SCAN", "program": "dft", "energy_above_hull_meV_per_atom": 0, "magnetic_order": "none"}, "notes_on_the_results": {"notes": ["Without the coupling, the valence edge at Γ has three levels within 2.2 meV. With it, the second pair of levels there lies 25 meV lower than the first, and the third 203 meV lower. That fits one threefold level which the crystal field has split, with a split-off energy of 191 meV, though the levels' orbitals weren't examined.", "Without the coupling, the conduction edge isn't a threefold level that lies clear of the other bands, so it gets no split-off energy.", "Spins at the valence edge: the band's two branches lie 1.7 meV apart. The edge lies 0.011 Å⁻¹ from Γ, where time reversal makes them meet, and under 1 meV higher than the band there. Near Γ they part by 2αk, with a linear coefficient α of 0.08 eV Å across [0 0 1] and next to nothing along it. The spins turn the opposite way to k as k goes round the point, in Dresselhaus's pattern. Their component along any one axis makes up at most 50% of their squared length, with each direction of k weighted by its splitting squared. Rashba's pattern makes up 0% of the spins' squared length, with the same weights.", "Spins at the conduction edge: the band's two branches lie within 1 meV of each other. Near Γ they have no splitting that is linear in k, or one with a coefficient under 0.05 eV Å."]}, "run_times": {"this_property": ["r²SCAN+SOC single point with band energies (5 atoms, 72 k-points, with a search for the band edges over many further k-points): 27 s on 16 vCPUs (Intel Xeon)."]}}